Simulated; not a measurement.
{"formula": "SnGeF6", "space_group": "C2/c", "property": "band gap", "method": {"name": "HSE06, without phonons or spin–orbit coupling, but for the values that name the coupling", "program": "dft"}, "notes": ["The change that spin–orbit coupling makes to the gap is from HSE06 made self-consistent with it.", "Coordinates of k are in the reciprocal axes of the conventional cell."], "values": {"band_gap_eV": 5.86, "gap_type": "direct", "valence_top_at": "zone-boundary point k = (1, 0, 0)", "conduction_bottom_at": "zone-boundary point k = (1, 0, 0)", "least_direct_gap_eV": 5.86, "band_gap_with_spin_orbit_eV": 5.82, "least_direct_gap_with_spin_orbit_eV": 5.82}, "structure": {"cell": {"a": 9.547, "b": 4.947, "c": 9.565, "beta": 103.26}, "sites": [["Sn", "4e", 0, 0.2384, 0.25], ["Ge", "4c", 0.25, 0.25, 0], ["F", "8f", 0.09, 0.4067, 0.8837], ["F", "8f", 0.1474, 0.0438, 0.5096], ["F", "8f", 0.1977, 0.3847, 0.1568]], "relaxed_in": "r²SCAN", "starting_structure": "a calculated one from the Alexandria database"}, "ground_state": {"method": "r²SCAN", "program": "dft", "energy_above_hull_meV_per_atom": 0, "band_gap_eV": 5.01, "band_gap_with_spin_orbit_eV": 4.98, "magnetic_order": "none"}, "notes_on_the_results": {"on_the_method": {"known_error": "In our tests on ten ionic halides to which it gave 4 to 6 eV, HSE06 was 1.1 to 2.6 eV narrower than the measured band gap."}}, "run_times": {"this_property": ["HSE06 single point with band energies, 2 runs (16 atoms, 24 k-points): 14 s (bands at 1 k-point) and 17 s (bands at 3 k-points) on 16 vCPUs (AMD EPYC).", "HSE06+SOC single point with band energies (16 atoms, 24 k-points, bands at 1 k-point): 90 s on 16 vCPUs (AMD EPYC).", "Together these used 32 vCPU-minutes."]}}